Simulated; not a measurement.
{"formula": "V2O3", "space_group": "R-3c", "property": "the elastic constants, and the bulk, shear and Young's moduli", "method": {"name": "small strains, starting from the crystal as relaxed in MS2", "program": "VASP 6.6.1", "run_in": "MS2", "as_run": ["VASP strained the relaxed crystal, in MS2."], "in_general": "The cell is strained slightly along each independent direction, its atoms are relaxed, and the elastic constants are read from the stresses, in the ground state's own method and magnetic order. The moduli are Hill's means for a dense polycrystal at 0 K. They say how a perfect crystal gives at first, and nothing of when it yields or breaks. Our DFT code, VASP or ABINIT gives the forces and stresses, and our own scripts fit the constants to them. Outside our DFT code they also relax the atoms, and they correct VASP's stress for its cutoff."}, "notes": ["VASP strained the relaxed crystal, in MS2."], "values": {"bulk_modulus_in_GPa": null, "shear_modulus_in_GPa": null, "Young's_modulus_in_GPa": null}, "structure": {"cell": {"a": 5.016, "c": 13.852}, "sites": [["V", "12c", 0, 0, 0.1502], ["O", "18e", 0.3076, 0, 0.25]], "relaxed_in": "MS2", "starting_structure": "a measured one from the Crystallography Open Database"}, "notes_on_the_results": {"notes": ["Stiffness: no result. A strained cell's calculation didn't finish."]}, "run_times": {"this_calculation": ["The learned potential PET-OMat, finite-difference Hessian to precondition DFT's relaxation, 6 runs (20 atoms): 8 to 13 s each on 4 vCPUs, summing to 68 s.", "VASP, MS2 relaxation in a fixed cell for the elastic constants, 5 runs (20 atoms, 770 k-points, spin-polarised): from 94 min (4 steps) to 8.7 h (5 steps) on 32 vCPUs (AMD EPYC), summing to 17 h.", "VASP, MS2 relaxation in a fixed cell for the elastic constants, unfinished (20 atoms, 770 k-points, spin-polarised): 10 h on 32 vCPUs (AMD EPYC).", "Together these used 867 vCPU-hours."]}}